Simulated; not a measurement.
{"formula": "ScIr4B", "space_group": "P6/mmm", "property": "optical response and colour of a metal", "method": {"name": "r²SCAN", "program": "dft", "known_error": "In our tests on 21 metals, its reflectance near 633 nm missed the measured one by 4 percentage points in the median, but by 19 to 28 in copper, TiN and AuAl₂, and in an earlier test by 38 in VN."}, "notes": ["The spectrum is that of independent particles, without local fields or spin–orbit coupling. The free electrons' damping isn't calculated, but taken as 0.1 eV. The transitions between bands are smeared by 0.1 eV, and their lifetimes, which would smooth peaks and dips, are left out.", "A reflectance is a flat surface's at normal incidence, and the colour is that of its mirror reflection in daylight. They and ε are means over polarisations. The film is free-standing and has that mean ε, and the sunlight is AM1.5G. The sphere is far smaller than the wavelength, and a value for a range is a mean over photon energy. The dip is the lowest clear local minimum from 390 to 750 nm, and its place is only rough.", "The lowest plasmon is taken as the first energy at which ε₁ rises through zero with an ε₂ under 2, or under 5 if that zero is sharp. The strongest peak of energy loss can lie far higher. Over 8 eV ε₁ often grazes zero, so the plasmon can be many eV wide, and another zero could have counted. Its energy hasn't been tested against measurement."], "structure": {"cell": {"a": 5.28, "c": 7.393}, "sites": [["Sc", "1a", 0, 0, 0], ["Sc", "1b", 0, 0, 0.5], ["Ir", "2c", "1/3", "2/3", 0], ["Ir", "6i", 0.5, 0, 0.2937], ["B", "2d", "1/3", "2/3", 0.5]], "relaxed_in": "r²SCAN", "starting_structure": "a guess, made by putting other elements into a known structure and scaling its cell"}, "values": {"unscreened_plasma_energy_of_free_electrons_eV": 3.61, "least_unscreened_plasma_energy_over_polarisations_eV": 3.28, "polarisation_of_plasmon_and_onset": "along c", "lowest_plasmon_eV": 15.66, "interband_onset_eV": null, "reflectance_percent": {"450 nm": 56, "550 nm": 63, "633 nm": 65, "650 nm": 65}, "permittivity_at_633_nm": {"ε1": -7.1, "ε2": 29}, "dip_in_reflectance": {"wavelength_nm": 450, "reflectance_percent": 56}, "interband_ε2": {"0.5 eV": 86, "0.75 eV": 62, "1 eV": 54, "1.25 eV": 51, "1.5 eV": 43, "2 eV": 29, "3 eV": 20, "5 eV": 6.8}, "plasmonic_quality_−ε1/ε2_at_633_nm": 0.24, "colour_CIELAB": {"L*": 83, "a*": 0, "b*": 6, "C*": 6}, "sunlight_absorbed_by_an_opaque_piece_percent": 35, "daylight_through_a_10_nm_film_percent": 17, "width_of_hyperbolic_range_eV": 0.0, "absorption_of_a_small_sphere_in_water_um2_per_um3": {"400 to 700 nm": 12, "700 to 1350 nm": 3.1}, "mean_interband_ε2_from_800_to_2500_nm": 56}, "ground_state": {"method": "r²SCAN", "program": "dft", "energy_above_hull_meV_per_atom": 265, "magnetic_order": "none"}, "notes_on_the_results": {"notes": ["The free electrons' plasma energy is 3.61 eV (3.3 across c and 4.2 along c). The plasmon is given for light polarised along c, where the crystal conducts best. That polarisation's ε₁ first rises through zero at 8.36 eV, but with an ε₂ of 3.6 that is too damped to count as a plasmon. With such a loss a zero counts only if its width is under a fifth of its energy, and this one's width is 3.14 eV. The lowest zero that is sharp, or has little loss, is the plasmon at 15.66 eV.", "For light polarised along c, the ε₂ of the transitions between bands is already over 1 at 0.3 eV, the lowest energy that is looked at, so no onset is given. A clear window, in which it stays under 1 just above the plasmon, is looked for only where the plasmon lies under 5 eV.", "At 633 nm, depending on the polarisation, it reflects 62% across c and 71% along c, a contrast of 9 points.", "The absorption of a small sphere of it in water has no strong, clear peak between 0.5 and 5 eV, but rises to 76 μm² per μm³ by 5 eV. The sphere's plasmon needs ε₁ near −3.5 and a small ε₂.", "From 0.63 eV to 1.33 eV, ε₁ is negative for one polarisation and positive for another. But to count as hyperbolic it has to be larger in size than ε₂ in both, and no such range is 0.05 eV wide. Within that stretch it comes nearest at 1.04 eV, where ε is 9.0 + 52i across c and −16 + 58i along c."]}, "run_times": {"this_property": ["r²SCAN single point with independent-particle optics (12 atoms, 384 k-points, 189 bands, k·p interpolation between the k-points): 3.2 min on 4 vCPUs (Intel Xeon)."]}}